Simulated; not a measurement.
{"film": "amorphous In–Ga oxide (In:Ga = 2:1)", "defect": "an oxygen vacancy", "method": "Plane-wave PAW DFT in VASP 6.6.1, with the potentials In_d, Ga_d_GW, Zn, O and H, at 450 eV, in a periodic amorphous cell of about 72 metal atoms, made self-consistent at the one k-point (¼, ¼, ¼). Each run begins with a rough one in PBEsol, which in a charged cell gives a BRMIX warning, as it starts from neutral atoms. Every run is a single point at a structure that r²SCAN relaxed in our DFT code, in a cell that a learned potential had quenched. A defect's structure is a minimum from a search about one site. It needn't be the lowest there, nor its charge the stable one. The cell has one defect for about 100 O, and a uniform background cancels any charge. Its O are matched to the perfect film's by the least movement, which also names any vacant site, and a distance from the defect is from the nearest of that site and its H. The O K edge is the absorption of X-rays by one O's 1s electron, in the dipole approximation, as the mean of three polarisations. The cell is made self-consistent, without spin, with a whole 1s electron or half of one taken from that O and from the cell, in the meta-GGA r²SCAN or LAK. With that density held, the empty levels are found at four special k-points. A line's energy is its level, plus the cost in total energy of the whole hole in the same functional, plus one constant for each method, which puts crystalline ZnO's highest peak at 537.6 eV, the median of seven published spectra, which span 1.1 eV. Lines are Gaussians, 1 eV wide at half height, and there are no vibrations or excitations of a second electron. Everything is for 528 to 548 eV. The edge is where the cross-section first reaches 0.25 Mb, the mean energy is weighted by it, and a peak is a maximum that stands out by 3% of the highest. An initial-state shift is the depth of r²SCAN's 1s level with no hole, less the mean in the perfect cell. For that, the levels of the half of the atoms that lie furthest from the defect are aligned with the perfect cell's. The O is the hydroxyl's, or at a vacancy the one within 4 Å whose level the vacancy changes most, up or down. It's compared with the O at the same site of the perfect film. A film's spectrum would be the mean over all its O. The initial-state shifts aren't corrected for the charged defect's periodic images or background. In, Ga and Zn count as bonded to O within 2.65, 2.35 and 2.5 Å, and to H within 2.45, 2.2 and 2.25, and H to O within 1.3.", "film's_making": "The film is modelled by 8 cubic, periodic and stoichiometric cells of 180 atoms, with no surface and no hydrogen of their own. A learned potential cooled each from a melt, at 10 K/ps from 1,900 to 700 K, at no pressure. r²SCAN relaxed the cells to zero pressure, though a cube keeps a shear stress of about 1 GPa, and aged them: it put a vacancy (neutral, and +2) or a proton at each O, or a hydride beside each metal atom, relaxed, undid that and relaxed again, and kept any form that was over 0.04 eV lower with no O–O or metal–metal bond. A wider search can still find lower ones. A sputtered or ALD film isn't made so, and its structure may differ.", "known_errors": "At three sites in r²SCAN with a whole hole, a 3×3×3 mesh in place of the four k-points changed the cross-section by 1% on average, and moved the edge and peaks by at most 0.1 eV, though a faint peak can come or go. No larger cell was tried, and no second code has repeated a spectrum.", "lab_check": "Six measured peaks of crystalline β-Ga₂O₃, In₂O₃ and Mg(OH)₂ were compared with our nearest ones. On the scale that we had fixed beforehand, from the highest peaks of ZnO and MgO, r²SCAN's with a whole hole were 1.0 eV off on average, or 30% of the peaks' spacing, which misses our bar of 15%. That matched different peaks of MgO, so after seeing the spectra we set the scale here on ZnO alone. On it the miss is 0.5 eV (15%) with a whole hole in either functional, which is no fresh test. Half a hole does as well on the oxides, but gives no separate first peak in the hydroxide. The heights weren't checked, and we found no measured spectrum of a film like these or of a defect.", "series": "O K edges: oxygen vacancies in amorphous In–Ga oxide (In:Ga = 2:1)", "cell": {"name": "cell 4, site 80", "atoms_with_no_defect": "In48 Ga24 O108", "side_Å": 13.19, "film's_density_g/cm³": 6.44}, "charge": "+2", "metals_about_the_vacant_site_in_the_perfect_film": "In3", "atoms_within_4_Å_of_the_defect_or_described_below,_by_their_numbers_in_this_cell,_xyz_in_Å": "the vacant site: 0.00 0.00 0.00; In 36: 2.02 -1.02 -0.33; O 89: 1.67 0.27 1.59; O 132: 0.69 -2.30 0.77; In 7: 0.57 2.04 1.43; O 160: -1.29 2.50 0.58; O 96: 0.58 0.28 -2.84; Ga 65: -2.58 1.39 -0.12; O 112: -2.89 -0.17 0.85; O 107: -0.81 0.90 2.80; O 157: 2.89 0.75 -1.27; O 129: -2.33 1.23 -1.91; In 16: -0.30 -1.65 -2.88; Ga 53: 0.77 -0.38 3.24; O 86: 1.63 -2.15 -2.01; In 17: -2.04 -1.04 2.51; Ga 51: -0.60 -3.52 0.06; O 81: -1.29 -2.95 -1.58; O 82: 1.30 3.48 0.05; O 83: -2.04 -2.97 1.32; In 1: -0.87 1.67 -3.46; Ga 56: 2.30 0.94 -3.06", "about_this_form": ["The perfect film here is a lower form of the cell, to which the search for this defect led."], "O": "atom 107", "is": "the most changed O within 4 Å", "neighbours_(and_how_many_O_each_metal_has)": "Ga at 2.08 Å (5 O), In at 2.17 Å (4 O), In at 2.25 Å (5 O), In at 2.32 Å (6 O)", "from_the_defect_Å": 3.05, "in_the_perfect_film": "Ga at 1.99 Å (5 O), In at 2.09 Å (4 O), In at 2.15 Å (5 O), In at 2.65 Å (6 O)", "moved_from_there_Å": 0.32, "initial-state_shift_in_r²SCAN_eV": 0.28, "of_which_the_change_from_the_perfect_film_eV": 0.4, "absorption_in_the_perfect_film": {"cross-section_in_Mb_at_every_0.5_eV_from_528_eV": {"r²SCAN, whole hole": "0.00 0.00 0.00 0.01 0.05 0.16 0.32 0.52 0.65 0.70 0.69 0.62 0.60 0.61 0.61 0.56 0.51 0.51 0.58 0.65 0.65 0.70 0.75 0.81 0.82 0.78 0.65 0.54 0.53 0.51 0.44 0.37 0.33 0.30 0.31 0.31 0.28 0.26 0.25 0.25 0.28", "r²SCAN, half a hole": "0.00 0.00 0.00 0.02 0.06 0.16 0.36 0.61 0.74 0.76 0.75 0.73 0.65 0.65 0.68 0.62 0.58 0.61 0.67 0.68 0.70 0.72 0.80 0.93 1.05 0.99 0.82 0.76 0.74 0.66 0.55 0.48 0.41 0.39 0.39 0.36 0.32 0.29 0.27 0.28 0.35", "LAK, whole hole": "0.00 0.00 0.00 0.01 0.08 0.21 0.35 0.51 0.60 0.65 0.65 0.60 0.61 0.63 0.60 0.55 0.51 0.49 0.54 0.59 0.61 0.67 0.73 0.78 0.78 0.75 0.64 0.53 0.53 0.51 0.44 0.37 0.33 0.30 0.30 0.30 0.28 0.25 0.24 0.25 0.28"}, "peaks_in_eV_(and_Mb)": {"r²SCAN, whole hole": "532.7 (0.70), 539.8 (0.82)", "r²SCAN, half a hole": "532.4 (0.76), 534.9 (0.68), 540.1 (1.06)", "LAK, whole hole": "532.7 (0.66), 534.5 (0.63), 539.8 (0.79)"}, "edge_eV": {"r²SCAN, whole hole": 530.79, "r²SCAN, half a hole": 530.75, "LAK, whole hole": 530.64}, "mean_energy_eV": {"r²SCAN, whole hole": 538.31, "r²SCAN, half a hole": 538.48, "LAK, whole hole": 538.29}}, "absorption_with_the_defect": {"cross-section_in_Mb_at_every_0.5_eV_from_528_eV": {"r²SCAN, whole hole": "0.00 0.00 0.00 0.01 0.07 0.19 0.33 0.58 0.80 0.82 0.71 0.65 0.74 0.75 0.59 0.47 0.43 0.45 0.51 0.60 0.64 0.65 0.76 0.87 0.80 0.68 0.60 0.50 0.41 0.39 0.41 0.41 0.36 0.33 0.32 0.30 0.26 0.24 0.23 0.24 0.27", "r²SCAN, half a hole": "0.00 0.00 0.00 0.02 0.09 0.22 0.44 0.69 0.84 0.84 0.79 0.81 0.86 0.80 0.70 0.59 0.54 0.55 0.59 0.66 0.69 0.75 0.91 1.02 0.96 0.86 0.78 0.66 0.55 0.52 0.52 0.48 0.43 0.41 0.38 0.33 0.29 0.27 0.26 0.27 0.32", "LAK, whole hole": "0.00 0.00 0.00 0.02 0.11 0.23 0.37 0.62 0.77 0.74 0.65 0.63 0.73 0.72 0.56 0.48 0.44 0.44 0.49 0.57 0.61 0.63 0.73 0.81 0.74 0.63 0.58 0.51 0.44 0.41 0.41 0.40 0.35 0.32 0.31 0.29 0.25 0.23 0.23 0.24 0.27"}, "peaks_in_eV_(and_Mb)": {"r²SCAN, whole hole": "532.3 (0.84), 534.3 (0.78), 539.5 (0.87)", "r²SCAN, half a hole": "532.2 (0.86), 534.0 (0.86), 539.5 (1.02)", "LAK, whole hole": "532.1 (0.77), 534.2 (0.75), 539.5 (0.81)"}, "edge_eV": {"r²SCAN, whole hole": 530.73, "r²SCAN, half a hole": 530.58, "LAK, whole hole": 530.6}, "mean_energy_eV": {"r²SCAN, whole hole": 538.04, "r²SCAN, half a hole": 538.13, "LAK, whole hole": 538.02}}, "change_from_the_perfect_film_eV": {"edge": {"r²SCAN, whole hole": -0.06, "r²SCAN, half a hole": -0.17, "LAK, whole hole": -0.04}, "mean energy": {"r²SCAN, whole hole": -0.27, "r²SCAN, half a hole": -0.35, "LAK, whole hole": -0.28}}, "run_times": ["r²SCAN ground state, with core levels and field gradients, in VASP, 2 runs (179 to 180 atoms): 457 to 803 s each on 16 vCPUs (AMD EPYC, Intel Xeon).", "r²SCAN single point with a core hole, and its absorption at that density, in VASP, 2 runs (179 to 180 atoms): 2,526 to 2,866 s each on 16 vCPUs (AMD EPYC).", "r²SCAN single point with half a core hole, and its absorption at that density, in VASP, 2 runs (179 to 180 atoms): 2,462 to 2,664 s each on 16 vCPUs (AMD EPYC).", "LAK single point with a core hole, and its absorption at that density, in VASP, 2 runs (179 to 180 atoms): 3,523 to 4,023 s each on 16 vCPUs (AMD EPYC, Intel Xeon).", "LAK ground state, with core levels and field gradients, in VASP, 2 runs (179 to 180 atoms): 893 to 1,228 s each on 16 vCPUs (AMD EPYC)."]}